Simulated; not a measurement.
{"formula": "Sr2AlNbO6", "space_group": "Fm-3m", "property": "the electronic and static permittivities, Born charges and optical vibrations at Γ", "method": {"name": "the dielectric response, starting from the crystal as relaxed in r²SCAN0", "program": "our DFT code", "run_in": "r²SCAN0", "as_run": ["Our DFT code calculated the response to a field and the vibrations at Γ by perturbation theory in r²SCAN0, for the relaxed crystal."], "by_quantity": ["birefringence: r²SCAN0, of the electrons alone, at long wavelengths; in size", "refractive index: r²SCAN0, of the electrons alone, at long wavelengths"], "in_general": "Perturbation theory gives the electronic permittivity and, except in most magnets, the Born charges. Where it can't take the ground state's functional, another stands in. Harmonic vibrations give the ions' part. Against measurements, r²SCAN's electronic permittivity was typically 5% off (HSE06's 2%), at worst 31% high or 66% low, and the top frequency 3%. Across 120 crystals, r²SCAN's static permittivity was typically 4% off below 20, and 21% above. Our DFT code gives the electrons' response and force constants. A repeat uses VASP. Our own scripts take slopes where runs give only forces or Berry phases, impose symmetry and sum rules, find the modes, and apply Gonze and Lee's formulas."}, "notes": ["Our DFT code calculated the response to a field and the vibrations at Γ by perturbation theory in r²SCAN0, for the relaxed crystal."], "values": {"electronic_permittivity": 3.84, "static_permittivity": 24.0, "refractive_index": 1.96, "birefringence": 0, "lowest_optical_vibration_at_Γ_in_cm⁻¹": 68, "highest_vibration_at_Γ_without_the_longitudinal_shift_in_cm⁻¹": 885, "highest_vibration_at_Γ_with_the_longitudinal_shift_in_cm⁻¹": 885}, "structure": {"cell": {"a": 7.739}, "sites": [["Sr", "8c", 0.25, 0.25, 0.25], ["Al", "4a", 0, 0, 0], ["Nb", "4b", 0.5, 0.5, 0.5], ["O", "24e", 0.246, 0, 0]], "relaxed_in": "r²SCAN0", "starting_structure": "a calculated one from the Materials Cloud three-dimensional crystals database, as copied in the data set Massive Atomic Diversity"}, "notes_on_the_results": {"notes": ["Electronic permittivity ε∞, with the ions held: 3.84. Well below the gap and above the vibrations, the mean gives a refractive index of 1.960.", "Born charges in e, as means over directions: Sr +2.53, Al +4.00, Nb +6.26, O −2.55 (principal values −3.85, −1.91 and −1.91).", "Static permittivity, with the ions free and the cell held: 24.0. Of the 20.1 that the ions add to the mean, 9.57 comes from the vibration at 314 cm⁻¹ (kinetic energy 47% O and 44% Nb) and 9.01 from that at 159 cm⁻¹ (54% Sr, 30% O and 13% Nb). The polar vibrations' mean frequency, weighted by what each adds and taken over inverse squares, is 210 cm⁻¹.", "Optical vibrations at Γ, without the longitudinal shift, in cm⁻¹: 68 (×3), 148 (×3), 159* (×3), 298 (×3), 314* (×3), 450* (×3), 481 (×3), 565 (×2), 653* (×3), 885. Those marked * are infrared-active. The lowest one's kinetic energy is 100% O, and the highest one's 100% O. With the field that a long polar wave brings, the polar vibrations reach 811 cm⁻¹ at most, so the highest frequency is still the 885 of one that isn't polar."]}, "run_times": {"this_calculation": ["Our DFT code, r²SCAN0 DFPT Γ-point phonons with their ground state (10 atoms, 5×5×5 k-mesh): 8.3 min on 16 vCPUs (Intel Xeon).", "Our DFT code, r²SCAN0 single point (10 atoms, 3×3×3 k-mesh): 5 s on 16 vCPUs (AMD EPYC).", "Our DFT code, r²SCAN0 DFPT permittivity and Born charges with their ground state, 2 runs (10 atoms): 18 s (3×3×3 k-mesh) and 63 s (5×5×5 k-mesh) on 16 vCPUs.", "Together these used 2.6 vCPU-hours."]}}